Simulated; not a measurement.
{"formula": "Rh2Pt9Ag", "space_group": "P4/mmm", "property": "orbital make-up of the electronic states", "method": {"name": "r²SCAN, with Löwdin's projections of the states", "program": "our DFT code", "known_error": "In our tests on 61 crystals, our DFT code and VASP agreed within 0.05 eV on a centre and 1 point on a share nine times in ten, but another choice of orbitals often changes a share by 10 to 60% of itself, and typically moves a centre by 0.1 eV, or by 0.3 for an early metal's d and 0.7 for a metal's p."}, "notes": ["Our DFT code projects the states on free atoms' orbitals, made orthogonal by Löwdin's method, and our own script averages over energy, so counts and shares are approximate.", "A shell's centre is the mean energy of the middle 80% of its filled states, over all its element's atoms, and its marks are the means around their 10% and 90% points. Its count includes its share of the bonds, so a formally empty shell has one too.", "Energies are from the Fermi level, and states are counted down to −12 eV. A shell may have gaps between its marks, so its centre is a mean and needn't be a level. Weight in a distant band can pull a mark far out, and the centre too.", "Densities of states are of both spins, and are converged to about 5%, except beside narrow peaks and in dips. Those at the Fermi level are averaged over about 0.1 eV, so beside a steep edge they take in its tail.", "The rest of the states lies in shells that aren't named, such as most elements' outer s, or in no orbital, as between the atoms. Most metals' empty p shells aren't projected on, so their neighbours' counts and shares take in part of that weight.", "These states are calculated without spin–orbit coupling, which would split Pt 5d.", "The remaining notes are on the crystal's structure and ground state.", "The magnetic orders were compared without spin–orbit coupling, which is strong on Rh, and can change which is lowest.", "r²SCAN can give a metal moments that are too large, or that the real one lacks, and can choose the wrong order."], "values": {"filled_shells": {"Rh 4d": {"electrons_per_atom": 8.2, "centre_eV": -2.72, "lower_mark_eV": -5.8, "upper_mark_eV": -0.4}, "Pt 5d": {"electrons_per_atom": 8.9, "centre_eV": -3.41, "lower_mark_eV": -6.0, "upper_mark_eV": -0.7}, "Ag 4d": {"electrons_per_atom": 9.8, "centre_eV": -4.42, "lower_mark_eV": -6.2, "upper_mark_eV": -1.8}}, "states_at_the_fermi_level_per_eV_per_atom": 1.35, "mean_states_per_eV_per_atom_in_ranges_from_the_fermi_level": {"−1.5 to 0 eV": 1.27, "−0.3 to 0 eV": 1.35, "0 to 0.3 eV": 1.26, "0 to 1.5 eV": 0.61}, "shares_at_the_fermi_level_percent": {"Pt 5d": 72, "Rh 4d": 22, "Ag 4d": 1, "the rest": 4}, "states_at_the_fermi_level_per_eV_per_atom_of_its_element": {"Rh 4d": 1.8, "Pt 5d": 1.3, "Ag 4d": 0.15}}, "structure": {"cell": {"a": 3.928, "c": 11.799}, "sites": [["Rh", "2g", 0, 0, 0.3369], ["Pt", "1c", 0.5, 0.5, 0], ["Pt", "2e", 0, 0.5, 0.5], ["Pt", "2h", 0.5, 0.5, 0.3345], ["Pt", "4i", 0, 0.5, 0.1712], ["Ag", "1a", 0, 0, 0]], "relaxed_in": "r²SCAN", "starting_structure": "a calculated one from the Alexandria database"}, "ground_state": {"method": "r²SCAN", "program": "our DFT code", "energy_above_hull_meV_per_atom": 25, "magnetic_order": "antiferromagnetic"}, "notes_on_the_results": {"notes": ["Within 1.5 eV of the Fermi level the density of states, per eV and atom and averaged over about 0.1 eV, is highest (1.38) at −0.20 eV. Within 1.5 eV of the Fermi level it is lowest (0.23) at +1.40 eV.", "The remaining notes are on the crystal's structure and ground state.", "Spin–orbit coupling takes the ground state's largest spin moment from 0.76 to 0.49 μB."]}, "run_times": {"this_property": ["Our DFT code, r²SCAN single point with density of states (24 atoms, 243 k-points, 867-point k-mesh for the density of states, spin-polarised): 3.3 min on 16 vCPUs (Intel Xeon)."]}}